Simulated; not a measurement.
{"formula": "LaScAu4Al2", "space_group": "R-3m", "property": "plasma frequency and Fermi velocity", "method": {"name": "r²SCAN", "program": "The DFT code and BoltzTraP2 26.3.1", "known_error": "In our tests on 28 metals, its plasma frequencies missed the measured ones by 13% in the median and were mostly too high, most of all in the magnets Fe and FeSn, at 1.7 and 2.6 times the measured."}, "notes": ["BoltzTraP2 interpolated the bands from 396 irreducible k-points. The sums over the Fermi surface are at 300 K, without spin–orbit coupling. The plasma frequency is Drude's, unscreened. All electrons are taken to have one mean free path λ, which isn't calculated. Correlations that make electrons heavier are left out."], "structure": {"cell": {"a": 4.526, "c": 27.171}, "sites": [["La", "3a", 0, 0, 0], ["Sc", "3b", 0, 0, 0.5], ["Au", "6c", 0, 0, 0.1244], ["Au", "6c", 0, 0, 0.3979], ["Al", "6c", 0, 0, 0.2358]], "relaxed_in": "r²SCAN", "starting_structure": "a calculated one from the Alexandria database"}, "values": {"plasma_frequency_eV": 5.02, "rms_fermi_velocity_1e5_m_per_s": 6.43, "resistivity_times_mean_free_path_1e-16_ohm_m2": 13.5, "lowest_plasma_frequency_eV": 3.93, "highest_plasma_frequency_eV": 5.49, "resistivity_times_mean_free_path_along_best_axis_1e-16_ohm_m2": 11.6, "resistivity_times_mean_free_path_along_worst_axis_1e-16_ohm_m2": 20.5}, "ground_state": {"method": "r²SCAN", "program": "dft", "energy_above_hull_meV_per_atom": 101, "magnetic_order": "none"}, "notes_on_the_results": {"notes": ["The plasma frequency is 5.49 eV in the ab plane and 3.93 along c, with a root mean square of 5.02. On their own k-mesh, these sums have 0.47 states per eV and atom at the Fermi level.", "The resistivity times λ is 11.6 × 10⁻¹⁶ Ω m² in the ab plane and 20.5 along c, with a harmonic mean of 13.5."]}, "run_times": {"this_property": ["r²SCAN single point with band energies (8 atoms, 338 k-points, bands at 58 k-points): 18 s on 4 vCPUs (Intel Xeon).", "r²SCAN single point with band energies, 4 runs (8 atoms, 338 k-points): from 9 s (bands at 144 k-points) to 12 s (bands at 320 k-points) on 16 vCPUs, summing to 40 s.", "BoltzTraP2, band interpolation and Boltzmann transport, 3 runs (8 atoms, 6 bands): from 6 s (58 irreducible k-points) to 8 s (396 irreducible k-points) on 4 vCPUs (Intel Xeon), summing to 22 s.", "Together these used 13 vCPU-minutes."]}}